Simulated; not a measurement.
{"material": "amorphous Ca₀.₉Hf₀.₁O₁.₁ on 4H-SiC", "family": "amorphous insulators on GaN and silicon carbide", "design": {"channel": "4H-SiC", "host": "Ca", "guest": "Hf", "share": 0.1, "nitrogen": 0}, "what": "band alignment of amorphous Ca₀.₉Hf₀.₁O₁.₁ on 4H-SiC(0001)", "method": "The line-up is the mean of 8 stacks in r²SCAN, and the insulator's edges are the median of 5 vibrating cells in dielectric-dependent PBE0. All were quenched with the learned potential PET-MAD. The channel's edges are HSE06's, with spin–orbit coupling. The code is our DFT code, but for the channel's lattice and spin–orbit shift and the permittivity, which are VASP's. The interfaces are abrupt, with no interlayer. A stack has a gap if r²SCAN gives it over 0.3 eV at its one k-point. The others are averaged in, and the barriers are unsound if they are the majority. VASP is version 6.6.1, in our patched build r9 for the channel, and our patched build r10 for the permittivity. Stacks and cells of the glass are tested by their structures, with limits of our own, and those that fail are left out of the means. A stack fails if no chain of bonds leads through its insulator, if it holds a molecule of N₂, or if it partly crystallised. A cell of the glass fails for either of the last two reasons, and also counts as partly crystallised if neighbouring cations' bond-order vectors q₆ overlap by over 0.5 on average. One with a bond between two anions is also run in r²SCAN on 2×2×2 k-points, and fails unless it has a gap of at least 0.5 eV there. Any that fail several tests are counted under only one. The method's own check against measurements was made without these tests. PET-MAD gives forces in two ways, as the gradient of its energy and by a quicker direct prediction, which needn't agree with it. The glass alone was quenched with the gradient. The stacks, and the glasses in the method's own check against measurements, were quenched with the direct forces. On average, the middles of the stacks' films are 69% as dense as the glass. The optical permittivity is from r²SCAN in VASP.", "check_against_measurements": {"summary": "Barriers for holes were compared with 18 photoemission values from three groups, mostly of simple oxides on GaN. A change of insulator within one group's values was 0.63 eV off, against 1.03 eV for predicting no change, but among the metal oxides alone it was hardly better than predicting no change. Barriers for electrons failed the same check (1.6 eV off, no better than no change), and oxynitrides, the interface's own dipole and the other properties are unchecked.", "properties": {"barrier for holes": {"bar": "missed, with an error in a change of 0.63 eV, where 0.5 was allowed and predicting no change gives 1.03", "least_change_taken_as_resolved": "0.65 eV"}}, "failed": {"barrier for electrons": "an error in a change of 1.63 eV, against a bar of 0.50 and 1.60 for predicting no change"}}, "known_limit": "Against 12 measured cases on GaN and SiC, ten of this method's conduction edges were within about 0.8 eV, as often high as low. MgO's was about 3 eV too low, and that of an oxide of Al and Ti 1.5 eV too high. So a change in the barrier for electrons between insulators was no better than predicting none.", "caveats": ["By our own rule, a cell is partly crystallised if its cations' strongest Bragg peak is over half a perfect crystal's. Glassy ones have 0.15 to 0.4 of it, and some lie between.", "The hybrid's gaps of these glasses can miss those of real films by about 2 eV either way. Silica's is 9.9 eV against a measured 8.9 (Afanas'ev and Stesmans, 2000), and MgO's barriers on GaN are 2.3 eV for holes and 0.1 for electrons, against a measured 1.2 and 2.8 (Supardan and colleagues, 2019)."], "percent_of_stacks_with_a_gap": null, "channel_gap_ev": 3.137, "values": {"electron_barrier_ev": null, "hole_barrier_ev": null, "insulator_gap_ev": 5.349, "density_g_cm3": 3.602, "optical_permittivity": 3.366}, "standard_errors_of_sampling": {"electron_barrier_ev": null, "hole_barrier_ev": null, "insulator_gap_ev": 0.061, "density_g_cm3": 0.018, "optical_permittivity": 0.015}, "tests_of_the_structures": {"stacks": {"calculated": 10, "passed": 8, "split_apart": 2}, "cells_of_the_glass": {"calculated": 6, "passed": 5, "partly_crystallised": 1}}, "definitions": "The barrier for holes is the channel's valence edge less the insulator's, and that for electrons is the insulator's conduction edge less the channel's. By our own rule, the glass's valence edge passes over one filled level for every 20 anions, which in oxides usually puts it 0.2 to 0.7 eV under the highest, and with nitrogen can put it further. Its conduction edge passes over up to as many empty levels that are spread over fewer than ten atoms.", "notes_on_the_results": {"why_null": "Values of percent_of_stacks_with_a_gap, electron_barrier_ev and hole_barrier_ev that aren't known to be sound are left out."}, "run_times": ["r²SCAN and HSE06 on the channel's crystal in our DFT code (8 atoms): 8 s on 16 vCPUs (Intel Xeon).", "melt and quench of the insulator on the channel with PET-MAD, 10 runs (283 atoms): 723 to 1,580 s each on 16 vCPUs (AMD EPYC, Intel Xeon).", "r²SCAN relaxation of the stack in our DFT code, 10 runs (379 atoms): 249 to 815 s each on 16 vCPUs (AMD EPYC, Intel Xeon).", "melt, quench and vibrations of the glass with PET-MAD, on its energy's gradient, 6 runs (109 atoms): 3,673 to 3,803 s each on 4 vCPUs (AMD EPYC).", "r²SCAN relaxation of the glass in our DFT code, 6 runs (109 atoms): 80 to 2,000 s each on 16 vCPUs (AMD EPYC, Intel Xeon).", "levels of the glass in our DFT code, once with HSE06 and twice with dielectric-dependent PBE0, 6 runs (109 atoms): 350 to 1,003 s each on 16 vCPUs (AMD EPYC, Intel Xeon)."]}